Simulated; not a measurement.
{"formula": "Ag3SeS", "space_group": "P-1", "property": "band gap", "method": {"name": "HSE06, without phonons or spin–orbit coupling", "program": "dft", "known_error": "In our tests HSE06 closed several narrow gaps, of up to 0.3 eV, and an optical one of 0.75 eV. A zero can also be false where the real crystal has a lower symmetry."}, "notes": ["The calculation keeps the crystal's symmetry, so it could miss a gap that needs orbitals or charges to order, or atoms to pair."], "values": {"band_gap_eV": 0.0}, "structure": {"cell": {"a": 5.241, "b": 5.271, "c": 8.223, "alpha": 96.81, "beta": 105.49, "gamma": 90.26}, "sites": [["Ag", "2i", 0.0606, 0.3088, 0.1739], ["Ag", "2i", 0.2616, 0.7425, 0.4868], ["Ag", "2i", 0.4229, 0.1802, 0.7889], ["Se", "2i", 0.4249, 0.6801, 0.7927], ["S", "2i", 0.0699, 0.816, 0.1992]], "relaxed_in": "r²SCAN", "starting_structure": "a calculated one from the Alexandria database"}, "ground_state": {"method": "r²SCAN", "program": "dft", "energy_above_hull_meV_per_atom": 50, "band_gap_eV": 0.0, "magnetic_order": "none"}, "run_times": {"this_property": ["HSE06 single point with band energies (10 atoms, 75 k-points, bands at 12 k-points): 61 s on 16 vCPUs (Intel Xeon).", "HSE06 single point (10 atoms, 75 k-points): 58 s on 16 vCPUs (Intel Xeon).", "Together these used 32 vCPU-minutes."]}}